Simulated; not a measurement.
{"formula": "RhPtCu", "space_group": "P3m1", "property": "plasma frequency and Fermi velocity", "method": {"name": "r²SCAN", "program": "The DFT code and BoltzTraP2 26.3.1", "known_error": "In our tests on 28 metals, its plasma frequencies missed the measured ones by 13% in the median and were mostly too high, most of all in the magnets Fe and FeSn, at 1.7 and 2.6 times the measured."}, "notes": ["BoltzTraP2 interpolated the bands from 744 irreducible k-points. The sums over the Fermi surface are at 300 K, without spin–orbit coupling. The plasma frequency is Drude's, unscreened. All electrons are taken to have one mean free path λ, which isn't calculated. Correlations that make electrons heavier are left out.", "These are the figures of the magnetic order that is given, and can change much with that order.", "The remaining notes are on the crystal's structure and ground state.", "The magnetic orders were compared without spin–orbit coupling, which is strong on Rh, and can change which is lowest."], "caution": "The crystal's structure or ground state is in some doubt; see the notes after the results.", "structure": {"cell": {"a": 2.701, "c": 13.037}, "sites": [["Rh", "1a", 0, 0, 0], ["Rh", "1b", "1/3", "2/3", 0.1645], ["Pt", "1c", "2/3", "1/3", 0.4914], ["Pt", "1c", "2/3", "1/3", 0.822], ["Cu", "1a", 0, 0, 0.326], ["Cu", "1a", 0, 0, 0.657]], "relaxed_in": "r²SCAN", "starting_structure": "a calculated one from the Alexandria database"}, "values": {"plasma_frequency_eV": 6.07, "rms_fermi_velocity_1e5_m_per_s": 4.53, "resistivity_times_mean_free_path_1e-16_ohm_m2": 7.18, "lowest_plasma_frequency_eV": 3.35, "highest_plasma_frequency_eV": 7.05, "resistivity_times_mean_free_path_along_best_axis_1e-16_ohm_m2": 5.44, "resistivity_times_mean_free_path_along_worst_axis_1e-16_ohm_m2": 19.8, "spin_polarisation_of_current_percent": -6}, "ground_state": {"method": "r²SCAN", "program": "dft", "energy_above_hull_meV_per_atom": 70, "magnetic_order": "ferromagnetic", "kind_of_order_is_decided_in_this_method": false}, "notes_on_the_results": {"notes": ["The plasma frequency is 7.05 eV in the ab plane and 3.35 along c, with a root mean square of 6.07.", "The resistivity times λ is 5.44 × 10⁻¹⁶ Ω m² in the ab plane and 19.8 along c, with a harmonic mean of 7.18.", "The mean plasma frequency is 4.16 eV for the majority spin and 4.41 eV for the minority spin, which add in squares. In these sums the two spins have 0.52 and 0.42 states per eV and atom, with root-mean-square velocities of 4.18 and 4.94 × 10⁵ m/s. With one relaxation time, the current's spin polarisation is 6%, in favour of the minority spin.", "The remaining notes are on the crystal's structure and ground state.", "The magnetic order is undecided, since the lowest states are too close to rank with confidence. DFT often gives a metal weak moments that the real one lacks, so this one's may not be real."]}, "run_times": {"this_property": ["r²SCAN single point with band energies, 6 runs (6 atoms, 1,296 k-points, spin-polarised): from 18 s (bands at 101 k-points) to 32 s (bands at 231 k-points) on 16 vCPUs (AMD EPYC), summing to 2.8 min.", "BoltzTraP2, band interpolation and Boltzmann transport, 3 runs (6 atoms, 24 bands): from 29 s (101 irreducible k-points) to 39 s (744 irreducible k-points) on 4 vCPUs (AMD EPYC), summing to 1.8 min.", "Together these used 52 vCPU-minutes."]}}